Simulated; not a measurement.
{"formula": "BaAg2SiTe4", "space_group": "I222", "property": "Bader charges", "method": {"name": "r²SCAN+rVV10, with Bader's analysis of the density", "program": "our DFT code", "known_error": "In our tests on over 100 crystals, our DFT code's and VASP's mean charges of an element differed by 0.01 e in the median, and by about 0.3 e at most, in perchlorates, where our DFT code's match a calculation with all the electrons."}, "notes": ["A Bader charge is not an oxidation state: in a salt it's usually smaller, and in an alloy it also counts how the atoms share the space.", "Our own script averages the atoms' charges, and gives any maximum of the density on a bond between two like atoms of a non-metal or metalloid to those atoms.", "Electrons between the atoms, as in an electride, count as an atom's unless the density has a maximum there.", "The values leave out spin–orbit coupling.", "The remaining notes are on the crystal's structure and ground state.", "r²SCAN+rVV10 puts Cu's and Ag's filled d levels too high, so such a compound's gap is typically 0.6 to 1.1 eV too narrow, and can close."], "structure": {"cell": {"a": 7.485, "b": 7.745, "c": 8.685}, "sites": [["Ag", "4i", 0, 0, 0.3258], ["Ba", "2b", 0.5, 0, 0], ["Si", "2d", 0, 0.5, 0], ["Te", "8k", 0.1942, 0.3069, 0.8372]], "relaxed_in": "r²SCAN+rVV10", "starting_structure": "a calculated one, made by putting other elements into a structure from the Materials Project or the Crystallography Open Database and relaxing it with the learned potential PET-OMat"}, "values": {"mean_charges_e": {"Ag": 0.14, "Ba": 1.44, "Si": 0.91, "Te": -0.66}, "mean_basin_volumes_Å3": {"Ag": 23.8, "Ba": 28.6, "Si": 15.5, "Te": 40.0}}, "ground_state": {"method": "r²SCAN+rVV10", "program": "our DFT code", "energy_above_hull_meV_per_atom": 13, "magnetic_order": "none"}, "run_times": {"this_property": ["Our DFT code, r²SCAN+rVV10 single point with Bader charges (8 atoms, 192 k-points): 35 s on 4 vCPUs (AMD EPYC)."]}}